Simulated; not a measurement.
{"formula": "V2O5", "space_group": "Pmmn", "property": "point defect", "of": {"defect": "C on O's site", "site": ["O", "2a", 0.25, 0.25, 0.0065]}, "method": {"name": "HSE06 supercell at one k-point, with the atoms held where r²SCAN+rVV10 left them after a search in PBEsol, and corrected for its size", "program": "VASP 6.6.1, with our DFT code for the band gap and the permittivities, and pydefect 0.10.1 for the correction", "known_error": "Only two deep acceptors' levels were checked, which were 0.06 and 0.13 eV deeper than measured."}, "notes": ["Charges from +4 to −2 were calculated, in a supercell of 112 atoms whose images lie 11.0 Å apart. There, at one mean-value k-point, away from Γ, VASP relaxed 20 defect structures with PBEsol, and then, with r²SCAN+rVV10, the best at each charge that the defect held. A relaxation stops, often at its first step in the second functional, once it is predicted to gain under 4 meV more in the first or 8 meV in the second, and that gain is counted. One that runs out of steps may have up to 50 meV left. The size correction (after Kumagai and Oba) uses a static permittivity of 5 to 27 by axis. Of three sites it is on the one that is lowest at a charge of −2, by 0.07 and 0.87 eV in PBEsol. Its other charges were started only there, and on another site its levels may differ.", "In such a compound of V, HSE06's gap may be too wide as well as too narrow, and the levels' depths err with it.", "The remaining notes are on the crystal's structure and ground state.", "A real form can lie above another if it is made at high pressure or temperature. DFT can also misrank two forms, as r²SCAN puts rutile above anatase, and hcp Co above bcc.", "In our tests on thirteen oxides of pentavalent V, the gap in r²SCAN was from 13% narrower than the measured one to 30% wider, and more often wider."], "caution": "Some of these results are doubtful; see the notes after them.", "structure": {"origin_choice": 2, "cell": {"a": 3.535, "b": 11.563, "c": 4.222}, "sites": [["V", "4e", 0.25, 0.1018, 0.1119], ["O", "2a", 0.25, 0.25, 0.0065], ["O", "4e", 0.25, 0.1032, 0.4852], ["O", "4e", 0.25, 0.5687, 0.9962]], "relaxed_in": "r²SCAN+rVV10", "starting_structure": "a measured one from the Crystallography Open Database"}, "values": {"host_band_gap_eV": 3.26, "stable_charges": null, "transition_levels": [{"charges": "+4/+3", "above_valence_band_eV": 1.44, "below_conduction_band_eV": 1.83}, {"charges": "+3/+1", "above_valence_band_eV": null, "below_conduction_band_eV": null}, {"charges": "+1/0", "above_valence_band_eV": null, "below_conduction_band_eV": null}]}, "ground_state": {"method": "r²SCAN+rVV10", "program": "our DFT code", "energy_above_hull_meV_per_atom": 13, "magnetic_order": "none"}, "notes_on_the_results": {"notes": ["VASP then ran HSE06 on four of the defect's structures and on the perfect cell, with the atoms held. Those are the states that were stable in r²SCAN or might become so, and the hybrid hasn't tested any other charge. The valence-band top is the perfect cell's highest level, moved by r²SCAN's step from its k-point to the true top, and the gap of 3.3 eV is HSE06's by our DFT code.", "As the Fermi level rises through the gap, the defect's charge seems to go from +4 to +3, then +1, then 0. (+4/+3) lies 1.44 eV above the valence-band top and 1.83 eV below the conduction-band bottom. (+3/+1) isn't settled: at a charge of +1, its electron might trap itself in so polar a crystal, and no distortion that would trap it was calculated. (+1/0) isn't settled: at a charge of +1, its electron might trap itself in so polar a crystal, and no distortion that would trap it was calculated. It isn't known whether the defect can turn negative.", "Counting from the valence-band top, the study from r²SCAN+rVV10's energies, in the same gap, has (+4/+3) at 1.65 eV; (+3/+2) not settled; (+2/+1) not settled; (+1/0) not settled. Not all of that study's levels are settled.", "At a charge of +2, it has 1 O at 1.15 Å, where O had 2 V at 1.77 Å (of which 2 V are now 3.02 to 3.12 Å away), and lies 2.5 Å off the site, and one O atom has moved 2.5 Å towards the defect's site. At a charge of +3, with one unpaired electron and 62% of the atoms' spin on two V, it has 2 O at 1.23 to 1.28 Å, where O had 2 V at 1.77 Å (of which 2 V are now 2.00 to 3.35 Å away), and lies 2.0 Å off the site, and one O atom has moved 2.1 Å towards the defect's site. At a charge of +4, it has 2 O at 1.26 Å, where O had 2 V at 1.77 Å (of which 2 V are now 2.02 to 3.40 Å away), and lies 2.0 Å off the site, and one O atom has moved 2.1 Å towards the defect's site.", "At a charge of +2, HSE06 leaves a force of 2.8 eV/Å, net of any in the perfect cell, on an atom, so that state might gain up to some tenths of an eV by relaxing.", "No charge more positive than +4 was calculated, though it may reach one, so a level may be missing. At a charge of +2, +3 and +4 it has moved so far that it is really an interstitial beside a vacancy. Only the nearest neighbours are listed, so longer bonds may be left out.", "The remaining notes are on the crystal's structure and ground state.", "The crystal's relaxation began in space group Pmn2_1 with 14 atoms in the primitive cell, and ended within 0.03 Å of the higher symmetry of space group Pmmn.", "The crystal lies 13 meV per atom above another structure of this formula, one from our own calculations in space group P4/n."]}, "run_times": {"this_property": ["Our DFT code, r²SCAN single point, 2 runs (14 atoms): 6 s (48 k-points) and 9 s (224 k-points) on 4 vCPUs (AMD EPYC).", "Our DFT code, r²SCAN single point with band energies (14 atoms, 48 k-points, bands at 97 k-points): 7 s on 16 vCPUs (AMD EPYC).", "Our DFT code, r²SCAN single point with band energies, 3 runs (14 atoms): from 8 s (48 k-points, bands at 31 k-points) to 9 s (120 k-points, bands at 4 k-points) on 4 vCPUs (AMD EPYC), summing to 25 s.", "Our DFT code, HSE06 single point with band energies (14 atoms, 64 k-points, bands at 3 k-points): 49 s on 16 vCPUs (AMD EPYC).", "Our DFT code, r²SCAN DFPT Γ-point phonons, permittivity and Born charges with their ground state (14 atoms, 100 k-points, further k-points of its own for the field's response): 31 s on 16 vCPUs (AMD EPYC).", "pydefect, finite-size charge corrections, 29 runs: 2 to 8 s each on 4 vCPUs, summing to 98 s.", "Its runs, timed or not, include those on the perfect crystal, and the semilocal search for the defect's structures."]}}